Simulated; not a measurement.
{"formula": "AgHfF5", "space_group": "Immm", "property": "surface energy and band edges", "of": {"face": "(0 0 1)", "termination": "F, with AgHfF3 at 1.97 Å beneath it as cut"}, "method": {"name": "r²SCAN on a slab, with HSE06 for the band edges that are marked so", "program": "dft", "known_error": "In our tests on ten faces, ionisation energies were on average 0.4 eV off in HSE06 and 0.8 in r²SCAN, and up to 1.1 and 1.7 too low (MgO), and seven faces' affinities 0.3 and 0.4 eV off on average, and up to 0.9 and 1.2; the surface energy is untested."}, "notes": ["The band edges are the crystal's own, and leave out the face's states in the gap.", "The cut breaks 6.9 Ag–F (2.33 Å) bonds per nm², for the two new faces together.", "The slab is bare and stoichiometric. A learned potential (PET-OMat) chose its cut and starting positions, from which r²SCAN relaxed it, with its middle held. A reconstruction may have been missed.", "The values leave out spin–orbit coupling.", "The remaining notes are on the crystal's structure and ground state.", "r²SCAN puts Cu's and Ag's filled d levels too high, so such a compound's gap is typically 1 to 2 eV too narrow, and can close."], "structure": {"cell": {"a": 4.124, "b": 6.981, "c": 8.601}, "sites": [["Ag", "2a", 0, 0, 0], ["Hf", "2c", 0.5, 0.5, 0], ["F", "2d", 0.5, 0, 0.5], ["F", "4h", 0, 0.284, 0.5], ["F", "4i", 0, 0, 0.2711]], "relaxed_in": "r²SCAN", "starting_structure": "a calculated one from the Alexandria database", "slab": {"atoms": 42, "thickness_A": 25.8, "surface_cell": {"a": 4.12, "b": 6.98, "gamma": 90.0}}}, "values": {"surface_energy_J_per_m2": 0.24, "ionisation_energy_eV": 7.31, "electron_affinity_eV": 4.0, "ionisation_energy_hse06_eV": 8.45, "electron_affinity_hse06_eV": 3.62, "gap_at_face_eV": 2.89, "empty_surface_states_below_conduction_bottom_eV": 0.42, "tensile_surface_stress_averaged_over_directions_N_per_m": 0.6, "outer_atoms_move_out_from_slab_middle_A": {"F": -0.01}}, "ground_state": {"method": "r²SCAN", "program": "dft", "energy_above_hull_meV_per_atom": 86, "magnetic_order": "none"}, "run_times": {"this_property": ["The learned potential PET-OMat, first guess at the structure, which DFT may not use (7 atoms): 8 s on 4 vCPUs (AMD EPYC).", "The learned potential PET-OMat, screening and relaxations of candidate slabs, 3 runs (at most 128 atoms): from 75 s (1 face) to 9.9 min (13 faces) on 16 vCPUs (AMD EPYC), summing to 13 min.", "r²SCAN relaxation in a fixed cell, 5 runs (cell with vacuum): from 12 s (28 atoms, 8 k-points, 6 steps) to 50 s (42 atoms, 6 k-points, 14 steps) on 16 vCPUs (AMD EPYC), summing to 1.9 min.", "r²SCAN single point, 7 runs: from 6 s (7 atoms, 90 k-points) to 27 s (28 atoms, 15 k-points, cell with vacuum) on 4 vCPUs (AMD EPYC), summing to 2.0 min.", "r²SCAN single point, 3 runs (42 atoms, cell with vacuum): from 14 s (15 k-points) to 22 s (12 k-points) on 16 vCPUs (AMD EPYC), summing to 52 s.", "r²SCAN single point with band energies, 2 runs (42 atoms, 15 k-points, bands at 26 k-points, cell with vacuum): 41 to 45 s each on 16 vCPUs (AMD EPYC).", "r²SCAN single point with band energies, 2 runs (7 atoms, bands at 1 k-point): 5 s (45 k-points) and 6 s (75 k-points) on 4 vCPUs (AMD EPYC).", "HSE06 single point with band energies (7 atoms, 45 k-points, bands at 3 k-points): 8 s on 16 vCPUs (AMD EPYC).", "HSE06 single point, 2 runs (28 atoms, 6 k-points, cell with vacuum): 17 to 22 s each on 16 vCPUs (AMD EPYC).", "Together these used 5.0 vCPU-hours.", "These runs were for 3 cuts of its faces together."]}}